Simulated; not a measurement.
{"formula": "Fr2TlFeO4", "space_group": "I-4", "property": "altermagnetism and spin splitting", "method": {"name": "r²SCAN+U (U = 2.5 eV on Fe)", "program": "dft", "known_error": "Its classing of a given order agreed with a second analysis for all 137 antiferromagnets in our tests, so it is as sure as the calculated order and structure."}, "notes": ["In the calculated order, spins are opposed in all of the Fe–Fe pairs at 6.15 Å and in none at 6.36 Å. The real crystal's pattern can be another.", "The values leave out spin–orbit coupling.", "The remaining notes are on the crystal's structure and ground state.", "Nearly all the compounds of Fr from which the hull is built are copies of like elements' compounds, so a missing competing phase is likelier than usual.", "In our tests on oxides, the gap in r²SCAN with a U missed measured ones by 0.5 eV on average, and was about as often too wide as too narrow.", "r²SCAN+U can choose the wrong magnetic order, or give one to a crystal that really has none."], "structure": {"cell": {"a": 6.358, "c": 8.384}, "sites": [["Fr", "2a", 0, 0, 0], ["Fr", "2c", 0, 0.5, 0.25], ["Tl", "2b", 0, 0, 0.5], ["Fe", "2d", 0, 0.5, 0.75], ["O", "8g", 0.1063, 0.2729, 0.6305]], "relaxed_in": "r²SCAN+U (U = 2.5 eV on Fe)", "starting_structure": "a guess, made by putting other elements into another crystal's structure, with its cell estimated from like compounds, by learned potentials and a fit to DFT's volumes"}, "values": {"is_altermagnet": false, "largest_spin_moment_within_a_sphere_μB": 3.73}, "ground_state": {"method": "r²SCAN+U", "program": "dft", "energy_above_hull_meV_per_atom": 32, "magnetic_order": "antiferromagnetic"}, "notes_on_the_results": {"notes": ["It isn't an altermagnet, since a translation takes one spin's atoms to the other's, which makes the two spins' bands the same at every k-point. None of the orders that were searched is one."]}}